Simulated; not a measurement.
{"step": "cyclo[CH(O)CH2CH2CHCHCH2CH2CH]* + O* → cyclo[CCH2CH2CH(O)CHCH2CH2CH]* + OH*", "face": "Rh(211)", "about": "Part of a network of reactions for the thermal atomic layer deposition of Rh on itself. The slab was cut from the crystal at rev-vdW-DF2's lattice (a = 3.811 Å), and is 8.4 Å thick, with its lowest 50% of atoms held. It has (111) terraces three atoms wide, between (100) steps. In rev-vdW-DF2's tests of this slab with Cl, CO and an adatom, a finer k-mesh than the energies' moved an energy of adsorption by up to 0.02 eV (1.3%), a wider cell (where the site was the same) by 0.006 eV (0.4%), and more held layers by 0.03 eV (1.7%), where the percentages are of those energies' mean size. The clean slab has no moment in rev-vdW-DF2, but r²SCAN+rVV10 has a magnetic state that is 2 meV an atom lower, which isn't used.", "method": "Plane-wave PAW DFT in our DFT code. rev-vdW-DF2 made the structures and vibrations, from starts that learned potentials proposed, and r²SCAN+rVV10, optB88-vdW and RPBE are single points on those structures. optB88-vdW is close kin to rev-vdW-DF2, so their agreement shows little, and RPBE has no dispersion, so it binds large fragments too weakly. A star marks what is adsorbed. Each fragment is alone in its cell on a clean face, where a film that grows is crowded and rough. Energies are electronic, with no zero-point energy unless they say so. The slab is Rh120, with its lowest 60 atoms held, in a cell of 1.78 nm² by 25 Å, with a dipole correction. Its k-mesh is 2×2 shifted for structures and 2×2 shifted for energies, which are extrapolated from a Gaussian smearing of 0.2 eV. Each energy had a search for lower electronic states. rev-vdW-DF2's also tested for a magnet, and the other methods have spin only where it found one. Wavenumbers are with the slab held still, so by the reduced mass the stretch of a bond to one of its atoms is too low, by up to about half where that atom is much the lighter. Reactants and products are each at their lowest found, and apart, from runs that aren't among those timed here. Atoms count as bonded within 1.22 times the sum of their covalent radii plus 0.1 Å, and hollows of different stacking aren't told apart.", "search": "The learned potential PET-MAD began 18 scans and 40 guesses with the bonds half made, and refined the lowest, which it also tried at 24 other places. Another learned potential climbed from 32 copies of the lowest tops. DFT tried 3 of the lowest paths, and a lower one may exist. Moves between sites and conformers are taken to be faster than the step. One calculator jumped between all these structures, which is the likely cause of any warning on its trajectory's energy.", "known_errors": ["Against 15 barriers of small molecules on Ru, Rh, Ir and NiAl, derived from measurements (three are those of functionals that match molecular beams, one of them RPBE), the mean absolute error was 0.41 eV (46% of the mean size) in rev-vdW-DF2, 0.50 (55%) in r²SCAN+rVV10, 0.35 (39%) in optB88-vdW and 0.16 (18%) in RPBE. On average rev-vdW-DF2 put the 7 from the gas 0.56 eV (77%) too low, the 5 splittings on the surface 0.29 eV (31%) too low and the 3 recombinations 0.28 eV (22%) too high. In rev-vdW-DF2, 29 differences between them of over 0.2 eV (0.87 on average) were 58% off, and 86% had the right sign. So rev-vdW-DF2 missed our pass mark (0.2 eV and 25%, with differences under 50% off and 85% right in sign). RPBE met it. Trends between faces are barely tested. No measured case had a halogen, a precursor or a large ligand, or was on Mo or a silicide.", "A random 162 steps were searched again on PET-MAD alone, about three times as hard and from another seed. In rev-vdW-DF2 its top was over 0.1 eV lower (about 14% of a typical barrier) in 24, and that much higher in 11. Only 10 of the lower ones were converged saddles that lead to the products, and those were at most 0.5 eV lower.", "As a test of the program alone, VASP made r²SCAN+rVV10 single points on the same structures for 1099 steps of smaller fragments without spin. Its barriers differed from our DFT code's by a mean 0.004 eV (0.6% of their mean size), and by at most 0.03."], "outcome": "The top is a saddle that was converged on DFT's forces, with a negative curvature along its mode. DFT relaxations from its two sides gave the structures before and after it. Those could stop at 0.05 eV/Å, so either may be a shelf and no true minimum.", "top_above_the_reactants_eV": {"rev-vdW-DF2": 1.25, "r²SCAN+rVV10": 1.38, "optB88-vdW": 1.21, "RPBE": 1.41, "range": "0.20 eV, 15% of their mean size (0.17 eV without RPBE)"}, "reaction_energy_eV": {"rev-vdW-DF2": -0.36, "r²SCAN+rVV10": -0.36, "optB88-vdW": -0.36, "RPBE": -0.35, "range": "0.01 eV, 3% of their mean size (0.00 eV without RPBE)", "signs": "agree"}, "rates": {"about": "By transition-state theory, at kT/h over the highest in free energy of the top and the two sides, with no tunnelling, diffusion or count of equivalent paths. Where two fragments meet, a constant is per site, and is to be multiplied by both coverages. The adsorbate's atoms vibrate harmonically on a rigid slab, with imaginary modes and those under 50 cm⁻¹ raised to that, which understates the entropy of what is loosely bound.", "°C": [200, 300, 400], "forward": {"rev-vdW-DF2_zero_point_change_to_the_top_eV": -0.18, "rev-vdW-DF2_prefactor_over_the_top_at_300_°C_per_s": "3.9e+12", "log10_rate_constant_per_s": {"rev-vdW-DF2": [1.1, 3.2, 4.7], "r²SCAN+rVV10": [-0.3, 2.1, 3.7], "optB88-vdW": [1.5, 3.5, 4.9], "RPBE": [-0.6, 1.7, 3.4], "range": [2.1, 1.8, 1.5], "range_without_RPBE": [1.8, 1.4, 1.2]}}, "backward": {"rev-vdW-DF2_zero_point_change_to_the_top_eV": -0.18, "rev-vdW-DF2_prefactor_over_the_top_at_300_°C_per_s": "5.1e+12", "log10_rate_constant_per_s": {"rev-vdW-DF2": [-2.6, 0.1, 2.0], "r²SCAN+rVV10": [-4.0, -1.0, 1.0], "optB88-vdW": [-2.2, 0.4, 2.3], "RPBE": [-4.2, -1.2, 0.9], "range": [2.0, 1.6, 1.4], "range_without_RPBE": [1.8, 1.4, 1.3]}}}, "in_rev-vdW-DF2": {"apart": {"cyclo[CH(O)CH2CH2CHCHCH2CH2CH]*": "O to 1 Rh; C to 1 Rh (×2); H to 1 Rh (×2); C to 2 Rh", "O*": "O to 2 Rh", "OH*": "O to 2 Rh", "cyclo[CCH2CH2CH(O)CHCH2CH2CH]*": "O to 1 Rh; C to 1 Rh (×2); C to 2 Rh"}, "along_the_path": {"before": {"eV_against_the_top_on_the_structures_mesh": -0.81, "parting_C14–H15_Å": 1.1, "forming_H15–O22_Å": 2.41, "bonded": "O to 1 Rh; C to 1 Rh (×3); O to 2 Rh"}, "top": {"eV_against_the_top_on_the_structures_mesh": 0.0, "parting_C14–H15_Å": 1.41, "forming_H15–O22_Å": 1.25, "bonded": "O to 1 Rh; C to 1 Rh (×3); O to 2 Rh"}, "after": {"eV_against_the_top_on_the_structures_mesh": -1.07, "parting_C14–H15_Å": 3.36, "forming_H15–O22_Å": 0.98, "bonded": "O to 1 Rh; C to 1 Rh (×2); C to 2 Rh; O to 2 Rh"}}, "at_the_top": {"bonds_to_the_slab_Å": {"O1–Rh(s)": [1.93], "C4–Rh(s)": [2.06], "C12–Rh(s)": [2.2], "C14–Rh(s)": [2.03], "O22–Rh(s)": [1.98, 2.01]}, "own_bonds_Å": {"O1–C2": 1.41, "C2–C4": 1.54, "C4–C6": 1.52, "C6–C9": 1.55, "C9–C12": 1.52, "C12–C14": 1.45, "C14–C16": 1.52, "C2–C19": 1.53, "C16–C19": 1.54, "H15–O22": 1.25}, "bader_charge_e": -1.08, "bader_charges_e": {"O1": -0.92, "C2": 0.52, "C4": -0.11, "C6": 0.03, "C9": 0.05, "C12": -0.11, "C14": -0.24, "C16": 0.03, "C19": 0.04, "O22": -0.85}, "work_function_eV": {"clean": 5.14, "with_it": 4.73}, "d_band_centre_of_the_bonded_atoms_when_clean_eV": -1.69, "largest_move_of_a_slab_atom_Å": 0.14, "wavenumbers_cm-1": "1622i 77 85 106 173 189 214 226 238 269 307 341 367 378 423 434 478 486 527 566 614 664 707 737 791 801 814 840 905 940 950 979 989 1020 1053 1089 1100 1149 1153 1166 1188 1209 1232 1234 1252 1271 1275 1297 1317 1329 1334 1375 1396 1410 1439 2644 2787 2790 2859 2869 2873 2911 2912 2943 2964 2985", "structure_Å": "O1 0.00 0.00 1.98; C2 -0.65 0.98 2.76; H3 0.00 1.11 3.66; C4 -0.71 2.36 2.09; H5 0.32 2.78 2.12; C6 -1.68 3.39 2.66; H7 -1.42 3.60 3.72; H8 -1.45 4.36 2.15; C9 -3.20 3.15 2.56; H10 -3.56 2.65 3.47; H11 -3.69 4.14 2.56; C12 -3.73 2.37 1.37; H13 -4.77 2.69 1.11; C14 -3.54 0.94 1.24; H15 -4.82 0.38 1.00; C16 -3.07 0.01 2.35; H17 -2.80 -0.95 1.89; H18 -3.97 -0.22 2.96; C19 -1.97 0.43 3.33; H20 -1.71 -0.47 3.91; H21 -2.35 1.16 4.06; O22 -6.00 -0.01 1.13; Rh(s) -0.24 -0.28 0.09; Rh(s) -0.82 2.36 0.04; Rh(s) -3.22 3.21 -0.60; Rh(s) -2.73 0.60 -0.59; Rh(s) -7.24 1.09 0.07; Rh(s) -6.66 -1.60 0.09"}}, "notes": ["Whatever has over nine atoms other than H is in a wider cell than the rest. Each energy is taken against its own cell's clean slab."], "run_times": ["a search for a fragment's poses with the learned potential PET-MAD (141 atoms): 1,005 s on 16 vCPUs (AMD EPYC).", "a search for a step's saddles with the learned potential PET-MAD (142 atoms): 2,744 s on 16 vCPUs (Intel Xeon).", "rev-vdW-DF2 search for a saddle and its ends in our DFT code, with the learned potential PET-MAD choosing the steps, 2 runs (142 atoms): 1,193 to 1,936 s each on 16 vCPUs (AMD EPYC).", "rev-vdW-DF2 relaxation of a slab in our DFT code (120 atoms): 124 s on 16 vCPUs (AMD EPYC).", "rev-vdW-DF2 single point on a slab in our DFT code, with a search for lower electronic states, 3 runs (120 to 142 atoms): 351 to 824 s each on 16 vCPUs (AMD EPYC, Intel Xeon).", "r²SCAN+rVV10 single point on a slab in our DFT code, with a search for lower electronic states, 2 runs (120 to 142 atoms): 295 to 735 s each on 16 vCPUs (AMD EPYC, Intel Xeon).", "optB88-vdW single point on a slab in our DFT code, with a search for lower electronic states, 2 runs (120 to 142 atoms): 85 to 139 s each on 16 vCPUs (AMD EPYC).", "RPBE single point on a slab in our DFT code, with a search for lower electronic states, 2 runs (120 to 142 atoms): 101 to 174 s each on 16 vCPUs (AMD EPYC, Intel Xeon).", "searches for saddles and their ends with a learned potential, and not DFT (142 atoms): 18 s on one shared H100.", "rev-vdW-DF2 force constants of an adsorbate by finite differences in our DFT code, 4 runs (142 atoms): 1,741 to 2,902 s each on 16 vCPUs (AMD EPYC, Intel Xeon)."]}